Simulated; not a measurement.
{"formula": "Ba(SH)2", "space_group": "Pnma", "property": "refractive index and optical absorption", "method": {"name": "r²SCAN by independent particles, moved to HSE06's gap, without excitons, local fields, phonons or spin–orbit coupling", "program": "dft", "known_error": "In our tests on 54 crystals with direct gaps over 1.2 eV, it missed the refractive index measured below the gap by 3% on average, while Abbe numbers were about a quarter too high, and absorption near the edge was often only half the measured."}, "notes": ["The remaining notes are on the crystal's structure and ground state.", "The gap in r²SCAN is typically 20 to 30% too narrow, by our tests."], "structure": {"cell": {"a": 11.85, "b": 5.177, "c": 7.687}, "sites": [["Ba", "4c", 0.1605, 0.25, 0.1078], ["H", "4c", 0.4116, 0.25, 0.1849], ["H", "4c", 0.4814, 0.25, 0.8801], ["S", "4c", 0.3703, 0.25, 0.8459], ["S", "4c", 0.3879, 0.25, 0.357]], "relaxed_in": "r²SCAN", "starting_structure": "a guess, made by putting other elements into another crystal's structure, and relaxing or resizing it with learned potentials"}, "values": {"refractive_index_at_long_wavelengths": 1.83, "electronic_permittivity": 3.36, "refractive_index_at_589_nm": 1.88, "refractive_index_at_589_nm_by_polarisation": {"along a": 1.86, "along b": 1.86, "along c": 1.91}, "birefringence_at_long_wavelengths": 0.049, "birefringence_at_589_nm": 0.052, "abbe_number": 26, "onset_of_direct_absorption_at_1_per_μm_eV": 4.77, "onset_above_band_gap_eV": 0.31, "onset_of_direct_absorption_at_10_per_μm_eV": 5.23, "direct_absorption_at_589_nm_per_μm": 0, "efficiency_of_an_ideal_solar_cell_0.5_μm_thick_by_direct_absorption_percent": 0.0}, "ground_state": {"method": "r²SCAN", "program": "dft", "energy_above_hull_meV_per_atom": 14, "magnetic_order": "none"}, "notes_on_the_results": {"notes": ["Every transition is moved up by 0.75 eV, which makes the least direct gap 4.57 eV, as in HSE06. The band gap in HSE06 is 4.46 eV, and without phonons nothing is absorbed between the two.", "The transition across r²SCAN's least direct gap, at Γ, is forbidden or nearly so: its Kane energy 2|p|²/m is under 0.01 eV. The first transition at that point whose mean Kane energy is 1 eV or more lies 0.41 eV higher.", "Some polarisation reaches 1 per μm at 4.74 eV, and at 4.84 eV all of them do, a spread of 0.09 eV. By axis, it is first reached at 4.84 eV along a, 4.74 eV along b and 4.75 eV along c.", "Up to 12 eV, the mean ε₂, smoothed by 0.1 eV, has peaks of 5.0 at 6.5 eV and 3.6 at 10.3 eV.", "The onsets share the error of HSE06's gap. In our tests on crystals other than halides to which it gave 4 to 6 eV, HSE06 missed 14 measured band gaps by 0.4 eV on average, nearly always too narrow, and 28 edges of absorption by as much, either way.", "The remaining notes are on the crystal's structure and ground state.", "The crystal lies 14 meV per atom above another structure of this formula, one from our own calculations in space group P2_1/c."]}, "run_times": {"this_property": ["HSE06 single point with band energies (20 atoms, 18 k-points, bands at 8 k-points): 24 s on 16 vCPUs (Intel Xeon).", "r²SCAN single point with independent-particle optics (20 atoms, 36 k-points, 18-point k-mesh for the optics, 155 bands, k·p interpolation between the k-points): 93 s on 4 vCPUs (Intel Xeon).", "r²SCAN single point with independent-particle optics (20 atoms, 36 k-points, 1 k-point for the optics, 65 empty bands): 32 s on 4 vCPUs (Intel Xeon).", "Together these used 15 vCPU-minutes."]}}